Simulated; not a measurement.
{"formula": "Sr3BiN", "space_group": "Pm-3m", "property": "shifts of the vibrations at Γ with pressure", "method": {"name": "harmonic modes at Γ, from force constants by displacements in r²SCAN+rVV10, in cells with 2% less and more volume, with the shape and atoms relaxed", "program": "The DFT code, with our own scripts for the modes and their slopes", "known_error": "In our tests on 14 insulators without moments, half of 62 measured slopes, all under 10 cm⁻¹ per GPa, were met within 0.4, and nine in ten within 1.1."}, "notes": ["A Grüneisen parameter is −d ln ν/d ln V, and a slope is that times the frequency over the bulk modulus, both at zero pressure and 0 K.", "In our tests, two codes' Grüneisen parameters differed by up to 0.15 for lines above 170 cm⁻¹, and mostly by up to 0.4 for those from 90 to 150, and none under 90 was compared. For a line near 90 cm⁻¹ that pressure softens fast, they were −5.9 and −4.4.", "Polar modes are taken at their transverse frequencies.", "The vibrations are calculated without spin–orbit coupling, which can shift them with such heavy atoms.", "The remaining notes are on the crystal's structure and ground state.", "The ground state's two gaps alone don't show whether spin–orbit coupling has inverted the bands.", "Without spin–orbit coupling, the gap in r²SCAN+rVV10 of a compound of Pb, Bi or Po can be far wider than the real one, as it is in PbTe and Bi₂Te₃.", "With spin–orbit coupling a gap in r²SCAN+rVV10 is usually too narrow, unless the bands are inverted, so it needn't be nearer the real one than the gap without."], "caution": "The crystal's structure or ground state is in some doubt; see the notes after the results.", "values": {"highest_mode_slope_cm-1_per_GPa": 7.6, "highest_mode_gruneisen_parameter": 1.56, "least_gruneisen_parameter_of_modes_from_50_cm-1": 0.4, "modes": [{"frequency_cm-1": 74, "symmetry": "T1u", "allowed_in": "infrared", "gruneisen_parameter": 2.3, "slope_cm-1_per_GPa": 3.4, "kinetic_energy_and_motion": "Bi 57%, Sr 43%"}, {"frequency_cm-1": 83, "symmetry": "T2u", "allowed_in": "neither Raman nor infrared", "gruneisen_parameter": 0.4, "slope_cm-1_per_GPa": 0.7, "kinetic_energy_and_motion": "Sr 100%"}, {"frequency_cm-1": 160, "symmetry": "T1u", "allowed_in": "infrared", "gruneisen_parameter": 1.3, "slope_cm-1_per_GPa": 4.2, "kinetic_energy_and_motion": "Sr 100%"}, {"frequency_cm-1": 243, "symmetry": "T1u", "allowed_in": "infrared", "gruneisen_parameter": 1.56, "slope_cm-1_per_GPa": 7.6, "kinetic_energy_and_motion": "N 97%; stretches Sr–N"}], "bulk_modulus_GPa": 49}, "structure": {"cell": {"a": 5.199}, "sites": [["Sr", "3c", 0, 0.5, 0.5], ["Bi", "1a", 0, 0, 0], ["N", "1b", 0.5, 0.5, 0.5]], "relaxed_in": "r²SCAN+rVV10", "starting_structure": "a calculated one from the Materials Project"}, "ground_state": {"method": "r²SCAN+rVV10", "program": "dft", "energy_above_hull_meV_per_atom": 0, "magnetic_order": "none"}, "notes_on_the_results": {"notes": ["A separate calculation of its harmonic spectrum, by frozen waves, found no imaginary mode at its own wavevectors.", "The remaining notes are on the crystal's structure and ground state.", "Learned potentials relaxed some other structures of this formula and put them higher, and DFT didn't calculate them, so one may still be lower."]}, "run_times": {"this_property": ["r²SCAN+rVV10 relaxation in a fixed cell, 3 runs (5 atoms, 256 k-points, 1 step): 6 to 7 s each on 4 vCPUs (AMD EPYC), summing to 20 s.", "r²SCAN+rVV10 finite-difference Γ-point phonons with their ground state, 3 runs (5 atoms, 256 k-points): 14 to 19 s each on 16 vCPUs (AMD EPYC), summing to 48 s.", "Together these used 14 vCPU-minutes."]}}